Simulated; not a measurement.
{"formula": "Ca2Ni3CuSb4", "space_group": "P-4m2", "property": "plasma frequency and Fermi velocity", "method": {"name": "r²SCAN", "program": "The DFT code and BoltzTraP2 26.3.1", "known_error": "In our tests on 28 metals, its plasma frequencies missed the measured ones by 13% in the median and were mostly too high, most of all in the magnets Fe and FeSn, at 1.7 and 2.6 times the measured."}, "notes": ["BoltzTraP2 interpolated the bands from 660 irreducible k-points. The sums over the Fermi surface are at 300 K, without spin–orbit coupling. The plasma frequency is Drude's, unscreened. All electrons are taken to have one mean free path λ, which isn't calculated. Correlations that make electrons heavier are left out."], "structure": {"cell": {"a": 4.411, "c": 10.308}, "sites": [["Ca", "2g", 0, 0.5, 0.2404], ["Ni", "1a", 0, 0, 0], ["Ni", "2g", 0, 0.5, 0.6243], ["Cu", "1b", 0.5, 0.5, 0], ["Sb", "1c", 0.5, 0.5, 0.5], ["Sb", "1d", 0, 0, 0.5], ["Sb", "2g", 0, 0.5, 0.8661]], "relaxed_in": "r²SCAN", "starting_structure": "a calculated one from the Alexandria database"}, "values": {"plasma_frequency_eV": 4.0, "rms_fermi_velocity_1e5_m_per_s": 5.39, "resistivity_times_mean_free_path_1e-16_ohm_m2": 17.8, "lowest_plasma_frequency_eV": 3.46, "highest_plasma_frequency_eV": 4.24, "resistivity_times_mean_free_path_along_best_axis_1e-16_ohm_m2": 15.8, "resistivity_times_mean_free_path_along_worst_axis_1e-16_ohm_m2": 23.9}, "ground_state": {"method": "r²SCAN", "program": "dft", "energy_above_hull_meV_per_atom": 45, "magnetic_order": "none"}, "notes_on_the_results": {"notes": ["The plasma frequency is 4.24 eV in the ab plane and 3.46 along c, with a root mean square of 4.00. On their own k-mesh, these sums have 0.42 states per eV and atom at the Fermi level.", "The resistivity times λ is 15.8 × 10⁻¹⁶ Ω m² in the ab plane and 23.9 along c, with a harmonic mean of 17.8."]}, "run_times": {"this_property": ["r²SCAN single point with band energies (10 atoms, 256 k-points, bands at 50 k-points): 31 s on 4 vCPUs (AMD EPYC).", "r²SCAN single point with band energies, 6 runs (10 atoms, 256 k-points): from 15 s (bands at 115 k-points) to 38 s (bands at 320 k-points) on 16 vCPUs (AMD EPYC), summing to 3.0 min.", "BoltzTraP2, band interpolation and Boltzmann transport, 4 runs (10 atoms): from 3 s (5 bands, 50 irreducible k-points) to 6 s (6 bands, 660 irreducible k-points) on 4 vCPUs (Intel Xeon), summing to 17 s.", "Together these used 52 vCPU-minutes."]}}